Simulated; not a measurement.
{"formula": "C4H12I3O2S2Tl", "space_group": "C2/c", "property": "relaxed structure and formation energy", "method": {"name": "r²SCAN+rVV10", "program": "dft", "known_error": "On molecular and organic crystals with hydrogen in our tests, none with a Hubbard U, it put 14 formation energies 0.1 eV per atom below their measured enthalpies, and made volumes 5% too small, on average. Its competing phases and elements may have used any of our builds. Put on one zero, their energies agreed within 0.13 meV per atom in nine of ten, but about one magnetic run in fifty ended in another state."}, "notes": ["The values with spin–orbit coupling rest on a further run, with no atom moved. All the others leave it out.", "The hull is built from a list of measured and predicted phases of these elements, in the same method. Most of those were relaxed by a learned potential and then loosely by DFT, which in a few left the potential's cell as it was.", "Without spin–orbit coupling, which lowers free atoms of Tl, Pb, Bi and Po, the cohesive energy is too high.", "The formation energy leaves out zero-point energy, which matters with so much hydrogen.", "The cohesive energy is relative to free atoms, and not to free molecules.", "An organic compound can lie far above the hull and still keep, since its bonds change only over high barriers.", "The groups are judged by their atoms' distances, and leave out bonds to metals.", "A label such as H1 counts that element's sites, in the structure's order.", "Our list of phases has no other structure of this formula, so none was compared.", "In a crystal of molecules, the gap in r²SCAN+rVV10 was typically 35 to 45% narrower than by G₀W₀ in our tests.", "With spin–orbit coupling a gap in r²SCAN+rVV10 is usually too narrow, so it needn't be nearer the real one than the gap without."], "structure": {"cell": {"a": 9, "b": 14.952, "c": 11.94, "beta": 103.23}, "sites": [["Tl", "4e", 0, 0.2217, 0.25], ["H", "8f", 0.0493, 0.1408, 0.6231], ["H", "8f", 0.0939, 0.0637, 0.8546], ["H", "8f", 0.1339, 0.1821, 0.8626], ["H", "8f", 0.1045, 0.3951, 0.8567], ["H", "8f", 0.1224, 0.3382, 0.9922], ["H", "8f", 0.1422, 0.4582, -0.0129], ["C", "8f", 0.0728, 0.1275, 0.8928], ["C", "8f", 0.1604, 0.3945, 0.9478], ["O", "8f", 0.1265, 0.2122, 0.0912], ["S", "8f", 0.1406, 0.1176, 0.0453], ["I", "4e", 0, 0.4056, 0.25], ["I", "8f", 0.2521, 0.3695, 0.6157]], "relaxed_in": "r²SCAN+rVV10", "before_relaxation": {"source": "a measured one from the Crystallography Open Database", "space_group": "C2/c", "cell": {"a": 8.879, "b": 14.983, "c": 12.584, "beta": 102.06}, "sites": [["Tl", "4e", 0, 0.2181, 0.25], ["H", "8f", 0.048, 0.1434, 0.6212], ["H", "8f", 0.083, 0.083, 0.858], ["H", "8f", 0.11, 0.184, 0.874], ["H", "8f", 0.123, 0.4085, 0.888], ["H", "8f", 0.14, 0.344, 0.993], ["H", "8f", 0.1679, 0.45, 0.009], ["C", "8f", 0.0593, 0.1339, 0.8954], ["C", "8f", 0.1803, 0.3981, 0.9629], ["O", "8f", 0.1122, 0.2092, 0.0866], ["S", "8f", 0.1215, 0.1172, 0.0373], ["I", "4e", 0, 0.3978, 0.25], ["I", "8f", 0.2477, 0.3708, 0.6411]]}}, "values": {"formation_energy_eV_per_atom": -0.314, "energy_above_hull_meV_per_atom": 129, "cohesive_energy_eV_per_atom": 3.54, "band_gap_eV": 2.14, "gap_is_direct": false, "least_direct_gap_eV": 2.18, "density_g_per_cm3": 3.15, "volume_Å3_per_atom": 16.29, "magnetic_order": "none", "formation_energy_with_spin_orbit_eV_per_atom": -0.311, "band_gap_with_spin_orbit_eV": 2.02, "least_direct_gap_with_spin_orbit_eV": 2.02, "covalent_groups_of_non_metals_per_formula_unit": {"C2H6OS": 2}, "dimensions_of_bonding": 0, "is_polar": false, "nearest_neighbours_Å": {"H–C": 1.09, "O–S": 1.53, "Tl–O": 2.43, "Tl–I": 2.75}, "neighbours": {"Tl": "2 O at 2.43 Å (173° apart) and 3 I (1 at 2.75 and 2 at 2.79 Å)", "H1, H2, H3, H4, H5 and H6": "1 C at 1.09 Å", "C1 and C2": "3 H at 1.09 Å and 1 S at 1.78 to 1.79 Å", "O": "1 S at 1.53 Å and 1 Tl at 2.43 Å (S–O–Tl 115°)", "S": "1 O at 1.53 Å and 2 C at 1.78 and 1.79 Å", "I1 and I2": "1 Tl at 2.75 to 2.79 Å"}, "lowest_mixture_of_other_formulas": [{"formula": "CH4", "space_group": "I-43m", "share_of_atoms": 0.382, "formation_energy_eV_per_atom": -0.258, "structure_is_from": "the Materials Project"}, {"formula": "(H3O)I·2H2O", "space_group": "Cc", "share_of_atoms": 0.306, "formation_energy_eV_per_atom": -0.923, "structure_is_by_analogy": true}, {"formula": "TlI3", "space_group": "Pnma", "share_of_atoms": 0.111, "formation_energy_eV_per_atom": -0.383, "structure_is_from": "the Materials Project"}, {"formula": "C", "share_of_atoms": 0.09}, {"formula": "S", "share_of_atoms": 0.083}, {"formula": "TlI", "space_group": "Cmcm", "share_of_atoms": 0.028, "formation_energy_eV_per_atom": -0.724, "structure_is_from": "the Materials Project"}], "energy_above_that_mixture_meV_per_atom": 129}, "measured": ["Measured at 298 K: a = 8.879 Å, b = 14.983 Å, c = 12.584 Å and β = 102.06° (Ma et al., Acta Crystallographica C, 2002; COD 2012541). The relaxed volume is 4.5% smaller. In the measured cell, the relaxed fractional coordinates put the farthest atom 0.44 Å from its measured place. One Tl atom's 3 nearest I in the measured crystal lie at a mean of 2.71 Å, and in the relaxed one the same atoms lie at a mean of 2.77 Å. Either the calculation or the measurement may be at fault, since published coordinates are often much less sure than the cell.", "Measured: volume 17.05 Å³/atom (298 K, diffraction)."], "notes_on_the_results": {"notes": ["DFT reaches this structure both by itself and after a learned potential has taken the relaxation's first steps. No distortion of lower symmetry was looked for, except any that an order of spins or orbitals brings, so the crystal may be unstable against one.", "The strongest bonds, judged by their lengths, form separate TlH₁₂C₄O₂S₂I₃ groups, and the shortest contact between those is H–O at 2.22 Å. Between atoms other than H it is C–O at 3.27 Å.", "The formation energy is relative to hcp Tl, H₂ molecules, graphite, O₂ molecules, orthorhombic S₈ and solid I₂.", "No moments survive from a start with parallel spins.", "The band gap is indirect, from the zone-boundary point k = (0, 1, 0) to Γ. The least direct gap lies at Γ. Here k is in the reciprocal axes of the conventional cell."]}, "run_times": {"relaxation_and_ground_state": ["The learned potential PET-MAD, first guess at the structure, which DFT may not use (48 atoms): 24 s on 4 vCPUs (AMD EPYC).", "r²SCAN+rVV10 single point, 3 runs (48 atoms): from 7 s (8 k-points) to 29 s (12 k-points, spin-polarised) on 16 vCPUs, summing to 56 s.", "r²SCAN+rVV10 relaxation, 5 runs (48 atoms): from 10 s (12 k-points, 2 steps) to 80 s (12 k-points, 13 steps) on 16 vCPUs, summing to 2.8 min.", "r²SCAN+rVV10 single point with band energies, 3 runs (48 atoms, 12 k-points): from 22 s (bands at 33 k-points) to 59 s (bands at 63 k-points) on 16 vCPUs (Intel Xeon), summing to 1.7 min.", "r²SCAN+rVV10+SOC single point with band energies, 2 runs (48 atoms, 8 k-points): 39 s (bands at 11 k-points) and 45 s (with a search for the band edges over many further k-points) on 16 vCPUs.", "Together these used 1.8 vCPU-hours."]}}